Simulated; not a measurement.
{"formula": "Ba2TiSe4", "space_group": "P2_1/m", "property": "refractive index and optical absorption", "method": {"name": "r²SCAN+rVV10 by independent particles, moved to HSE06's gap, without excitons, local fields, phonons or spin–orbit coupling", "program": "dft", "known_error": "In our tests on 54 crystals with direct gaps over 1.2 eV, it missed the refractive index measured below the gap by 3% on average, while Abbe numbers were about a quarter too high, and absorption near the edge was often only half the measured."}, "notes": ["The onsets share the error of HSE06's gap. In our tests on 150 semiconductors to which it gave 1 to 4 eV, HSE06 missed the measured gap by 0.3 eV on average, and was up to about 1 eV too narrow in ionic ones.", "Coordinates of k are in the reciprocal axes of the conventional cell.", "The remaining notes are on the crystal's structure and ground state.", "The gap in r²SCAN+rVV10 is typically 20 to 30% too narrow, by our tests."], "values": {"refractive_index_at_long_wavelengths": 2.43, "electronic_permittivity": 5.92, "refractive_index_at_589_nm": 2.66, "refractive_index_at_589_nm_by_polarisation": {"nearly perpendicular to the ab plane": 2.62, "at 7° from a": 2.65, "along b": 2.7}, "birefringence_at_long_wavelengths": 0.028, "birefringence_at_589_nm": 0.071, "abbe_number": null, "onset_of_direct_absorption_at_1_per_μm_eV": 2.82, "onset_above_band_gap_eV": 0.12, "onset_of_direct_absorption_at_10_per_μm_eV": 3.06, "direct_absorption_at_589_nm_per_μm": 0, "efficiency_of_an_ideal_solar_cell_0.5_μm_thick_by_direct_absorption_percent": 6.7}, "structure": {"cell": {"a": 7.06, "b": 7.023, "c": 9.27, "beta": 109.28}, "sites": [["Ba", "2e", 0.2087, 0.25, 0.0408], ["Ba", "2e", 0.2935, 0.25, 0.5792], ["Ti", "2e", 0.791, 0.25, 0.2096], ["Se", "2e", 0.5793, 0.25, 0.3633], ["Se", "2e", 0.6269, 0.25, 0.9398], ["Se", "4f", 0.0157, 0.5088, 0.2754]], "relaxed_in": "r²SCAN+rVV10", "starting_structure": "a calculated one from the Alexandria database"}, "ground_state": {"method": "r²SCAN+rVV10", "program": "dft", "energy_above_hull_meV_per_atom": 0, "magnetic_order": "none"}, "notes_on_the_results": {"notes": ["Every transition is moved up by 0.55 eV, which makes the least direct gap 2.73 eV, as in HSE06. The band gap in HSE06 is 2.70 eV, and without phonons nothing is absorbed between the two.", "The transition across r²SCAN+rVV10's least direct gap, at a point near k = (0.31, 0, 0.08), is weak: its Kane energy 2|p|²/m is 0.05 eV, as a mean over polarisations. The first transition at that point whose mean Kane energy is 1 eV or more lies 0.37 eV higher.", "Some polarisation reaches 1 per μm at 2.78 eV, and at 3.05 eV all of them do, a spread of 0.27 eV. The first polarisation lies along b and the last at 53° from a, 90° apart.", "Up to 10 eV, the mean ε₂, smoothed, has peaks of 7.9 at 3.8 eV, 6.4 at 6.2 eV and 6.5 at 7.4 eV.", "The mean index rises by 0.2390 from 656 to 486 nm, for an Abbe number of 6.9, which doesn't count, since the crystal absorbs at or near those wavelengths.", "Sunlight (AM1.5G) offers 4.0 mA/cm² above the band gap of 2.70 eV, of which a film 500 nm thick on a mirror, with no reflection at its front, absorbs 3.0. With only the radiative loss of a perfect absorber with that gap, a film's efficiency would be 6.7%."]}, "run_times": {"this_property": ["HSE06 single point with band energies (14 atoms, 24 k-points, bands at 7 k-points): 47 s on 16 vCPUs (AMD EPYC).", "r²SCAN+rVV10 single point with independent-particle optics, 2 runs (14 atoms, 40 k-points): 53 s (1 k-point for the optics, 57 empty bands) and 24 min (106 empty bands) on 4 vCPUs (AMD EPYC).", "Together these used 1.9 vCPU-hours."]}}